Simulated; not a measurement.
{"formula": "Rb2O", "space_group": "Fm-3m", "property": "quasiparticle band gap", "method": {"name": "G₀W₀ from r²SCAN, without phonons or spin–orbit coupling, but for the values that name the coupling", "program": "dft", "known_error": "In our tests on 25 oxides such as SnO₂, CaO and LaAlO₃, G₀W₀ from r²SCAN missed 12 measured band gaps by 0.4 eV on average, either way, and lay 0.3 above 13 edges of absorption."}, "notes": ["For the gap with spin–orbit coupling, each band edge is moved as the coupling moves it in r²SCAN.", "Excitons absorb light below this gap: by some tens of meV in a covalent semiconductor, by up to several tenths of an eV in an oxide, and by 1 to 4 eV where molecular ions or separate groups, such as NO₂⁻ or VO₄³⁻, hold them.", "The DFT code gives the quasiparticle levels, and our own scripts extrapolate them in plane waves and k-points and interpolate them onto a denser mesh of k-points."], "structure": {"cell": {"a": 6.692}, "sites": [["Rb", "8c", 0.25, 0.25, 0.25], ["O", "4a", 0, 0, 0]], "relaxed_in": "r²SCAN+rVV10", "starting_structure": "a measured one from the Crystallography Open Database"}, "values": {"band_gap_eV": 3.13, "gap_type": "indirect", "valence_top_at": "X", "conduction_bottom_at": "Γ", "least_direct_gap_eV": 3.8, "least_direct_gap_at": "Γ", "numerical_error_eV": 0.07, "quasiparticle_weight_at_valence_top": 0.7, "quasiparticle_weight_at_conduction_bottom": 0.83, "gap_between_the_same_states_in_r²SCAN_eV": 1.91, "gap_between_the_same_states_with_bare_exchange_eV": 10.1, "band_gap_with_spin_orbit_eV": 3.12, "least_direct_gap_with_spin_orbit_eV": 3.79}, "ground_state": {"method": "r²SCAN+rVV10", "program": "dft", "energy_above_hull_meV_per_atom": 0, "band_gap_eV": 1.79, "magnetic_order": "none"}, "notes_on_the_results": {"notes": ["G₀W₀ starts from r²SCAN without rVV10, whose gap on this structure is 1.91 eV.", "On 64 k-points, with the screening and the empty bands cut off at 100 eV, G₀W₀'s gap is an unconverged 2.59 eV. Extrapolating the mesh, from 27 and 64 points, changes that by +0.01 eV. Extrapolating the basis, by runs with harder PAW files and cutoffs of up to 400 eV on a coarser mesh, and by a remainder that is fitted to higher cutoffs in small cells, changes it by +0.54 eV. The numerical error is about ±0.07 eV, mostly from the basis.", "Spin–orbit coupling changes r²SCAN's gap by under 0.02 eV."]}, "run_times": {"this_property": ["G₀W₀@r²SCAN quasiparticle energies with their ground state, 6 runs (3 atoms): from 2 s (2×2×2 k-mesh, 182 bands, 100 eV screening cutoff) to 2.4 min (2×2×2 k-mesh, 1,373 bands, 400 eV screening cutoff) on 4 vCPUs (Intel Xeon), summing to 3.2 min.", "r²SCAN+rVV10 single point with band energies (3 atoms, 5×5×5 k-mesh, bands at 7 k-points): 3 s on 4 vCPUs (Intel Xeon).", "r²SCAN single point, 2 runs (3 atoms): 1 s (5×5×5 k-mesh) and 2 s (8×8×8 k-mesh) on 4 vCPUs (Intel Xeon).", "r²SCAN single point with band energies, 2 runs (3 atoms, 5×5×5 k-mesh): 1 s (bands at 11 k-points) and 2 s (bands at 47 k-points) on 4 vCPUs (Intel Xeon).", "r²SCAN+SOC single point with band energies (3 atoms, 5×5×5 k-mesh, with a search for the band edges): 10 s on 4 vCPUs (Intel Xeon).", "Together these used 14 vCPU-minutes."]}}